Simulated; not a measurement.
{"material": "amorphous LuPO₄ on 4H-SiC", "family": "amorphous insulators on GaN and silicon carbide", "design": {"channel": "4H-SiC", "host": "Lu", "guest": "P", "share": 0.5, "nitrogen": 0}, "what": "one cell of amorphous LuPO₄", "formula": "Lu18O72P18", "method": "Quenched from the melt with the learned potential PET-MAD, which also gave the vibrations, and relaxed with its cell in r²SCAN (our DFT code). The gap with vibrations is from one snapshot, so its difference from the gap at rest is noisy. A gap is at Γ. It passes over one filled level for every 20 anions, and up to as many empty ones that are spread over fewer than ten atoms. The optical permittivity is from r²SCAN in VASP.", "check_against_measurements": {"summary": "Barriers for holes were compared with 18 photoemission values from three groups, mostly of simple oxides on GaN. A change of insulator within one group's values was 0.63 eV off, against 1.03 eV for predicting no change, but among the metal oxides alone it was hardly better than predicting no change. Barriers for electrons failed the same check (1.6 eV off, no better than no change), and oxynitrides, the interface's own dipole and the other properties are unchecked.", "properties": {"barrier for holes": {"bar": "missed, with an error in a change of 0.63 eV, where 0.5 was allowed and predicting no change gives 1.03", "least_change_taken_as_resolved": "0.65 eV"}}, "failed": {"barrier for electrons": "an error in a change of 1.63 eV, against a bar of 0.50 and 1.60 for predicting no change"}}, "known_limit": "Against 12 measured cases on GaN and SiC, ten of this method's conduction edges were within about 0.8 eV, as often high as low. MgO's was about 3 eV too low, and that of an oxide of Al and Ti 1.5 eV too high. So a change in the barrier for electrons between insulators was no better than predicting none.", "caveats": ["By our own rule, a cell is partly crystallised if its cations' strongest Bragg peak is over half a perfect crystal's. Glassy ones have 0.15 to 0.4 of it, and some lie between.", "The hybrid's gaps of these glasses can miss those of real films by about 2 eV either way. Silica's is 9.9 eV against a measured 8.9 (Afanas'ev and Stesmans, 2000), and MgO's barriers on GaN are 2.3 eV for holes and 0.1 for electrons, against a measured 1.2 and 2.8 (Supardan and colleagues, 2019)."], "quench_ps": 14.4, "partly_crystallised": false, "density_g_cm3": 5.345, "optical_permittivity_zz": 2.733, "gap_ev": {"r2scan": 5.24, "hse06": 6.424, "dielectric_dependent_pbe0": 8.338, "dielectric_dependent_pbe0_with_vibrations": 8.051}, "cations": {"Lu": {"anions_around": 6.778, "median_bond_angstrom": 2.269}, "P": {"anions_around": 4.0, "median_bond_angstrom": 1.528}}, "largest_force_left_ev_angstrom": 0.175, "structure_from_learned_potential": {"lattice_angstrom": [[11.606, 0.0, 0.0], [0.0, 11.606, 0.0], [0.0, 0.0, 11.606]], "sites_fractional": [["Lu", 0.7894, 0.0753, 0.4252], ["O", 0.7754, 0.9627, 0.8768], ["O", 0.1884, 0.2566, 0.001], ["Lu", 0.9019, 0.7791, 0.3356], ["O", 0.038, 0.3409, 0.8362], ["O", 0.5787, 0.5527, 0.7094], ["O", 0.4787, 0.835, 0.059], ["P", 0.9158, 0.1823, 0.6836], ["O", 0.8533, 0.1993, 0.7973], ["O", 0.8744, 0.967, 0.0739], ["O", 0.1449, 0.5806, 0.4483], ["O", 0.1683, 0.3736, 0.6618], ["O", 0.7088, 0.7208, 0.3525], ["O", 0.4487, 0.9527, 0.509], ["P", 0.8814, 0.9285, 0.9391], ["Lu", 0.197, 0.5553, 0.618], ["P", 0.0596, 0.5266, 0.3628], ["O", 0.6068, 0.138, 0.8805], ["Lu", 0.2178, 0.7598, 0.0458], ["P", 0.55, 0.2651, 0.3438], ["O", 0.7828, 0.9499, 0.2738], ["Lu", 0.867, 0.5052, 0.5646], ["P", 0.7709, 0.0025, 0.154], ["O", 0.2274, 0.7501, 0.6595], ["O", 0.7112, 0.4964, 0.8722], ["O", 0.5202, 0.7089, 0.5339], ["O", 0.3643, 0.3646, 0.0663], ["P", 0.3501, 0.3875, 0.441], ["O", 0.9798, 0.1038, 0.4162], ["O", 0.8617, 0.8854, 0.4966], ["O", 0.3077, 0.9906, 0.6981], ["O", 0.1726, 0.0771, 0.3438], ["Lu", 0.1262, 0.9316, 0.7031], ["Lu", 0.587, 0.9532, 0.9204], ["O", 0.9581, 0.3079, 0.637], ["P", 0.2784, 0.718, 0.7784], ["O", 0.7168, 0.5312, 0.4575], ["O", 0.2167, 0.7977, 0.8666], ["O", 0.7268, 0.4017, 0.6736], ["P", 0.6876, 0.5895, 0.3377], ["Lu", 0.7428, 0.4922, 0.0609], ["O", 0.4096, 0.0161, 0.8935], ["Lu", 0.0976, 0.2709, 0.3414], ["P", 0.9209, 0.7108, 0.0566], ["P", 0.0752, 0.0075, 0.4065], ["P", 0.0514, 0.3828, 0.7158], ["O", 0.9932, 0.9773, 0.8969], ["Lu", 0.4337, 0.5092, 0.1795], ["O", 0.3475, 0.4581, 0.333], ["O", 0.0233, 0.1114, 0.7007], ["P", 0.2821, 0.2627, 0.0897], ["P", 0.425, 0.8487, 0.1794], ["Lu", 0.3341, 0.077, 0.2527], ["O", 0.9894, 0.6206, 0.3058], ["P", 0.549, 0.0026, 0.5769], ["O", 0.3473, 0.1897, 0.7925], ["O", 0.4097, 0.7332, 0.7911], ["O", 0.6597, 0.9846, 0.0937], ["O", 0.571, 0.9403, 0.6938], ["O", 0.5699, 0.5476, 0.0637], ["O", 0.3392, 0.6341, 0.0639], ["O", 0.665, 0.222, 0.3902], ["O", 0.4634, 0.1682, 0.3313], ["O", 0.8906, 0.7937, 0.9477], ["O", 0.0496, 0.7228, 0.076], ["O", 0.4417, 0.743, 0.2559], ["O", 0.2519, 0.5902, 0.7959], ["O", 0.6513, 0.9684, 0.4918], ["O", 0.3559, 0.4719, 0.5464], ["O", 0.9373, 0.2729, 0.247], ["P", 0.318, 0.0605, 0.8077], ["O", 0.8522, 0.756, 0.1566], ["O", 0.0349, 0.909, 0.3294], ["O", 0.558, 0.131, 0.6027], ["O", 0.259, 0.2971, 0.4498], ["O", 0.981, 0.442, 0.4378], ["O", 0.7553, 0.5375, 0.2417], ["O", 0.6144, 0.777, 0.8807], ["O", 0.8004, 0.3224, 0.0823], ["O", 0.5544, 0.3458, 0.2427], ["O", 0.1172, 0.4452, 0.2783], ["O", 0.9694, 0.8297, 0.6789], ["O", 0.1165, 0.9674, 0.5231], ["O", 0.5568, 0.5681, 0.3327], ["O", 0.7655, 0.7586, 0.6518], ["O", 0.7904, 0.1342, 0.1829], ["Lu", 0.5462, 0.8271, 0.3994], ["Lu", 0.6708, 0.2042, 0.7297], ["O", 0.8216, 0.1468, 0.5979], ["O", 0.5641, 0.3523, 0.7999], ["O", 0.9593, 0.1779, 0.0549], ["O", 0.2357, 0.2484, 0.213], ["Lu", 0.4623, 0.2292, 0.9233], ["O", 0.9148, 0.6834, 0.5229], ["Lu", 0.5346, 0.5337, 0.5236], ["Lu", 0.5908, 0.7567, 0.7037], ["P", 0.8785, 0.2355, 0.138], ["Lu", 0.0575, 0.1676, 0.9042], ["O", 0.8868, 0.593, 0.0166], ["O", 0.0095, 0.5073, 0.6902], ["O", 0.2965, 0.8859, 0.162], ["O", 0.4772, 0.9483, 0.2508], ["Lu", 0.4918, 0.6732, 0.9614], ["O", 0.4852, 0.3415, 0.4514], ["O", 0.3656, 0.1554, 0.0797], ["P", 0.6468, 0.4538, 0.7689], ["P", 0.878, 0.7939, 0.593], ["O", 0.1947, 0.05, 0.8602]]}, "structure_after_r2scan": {"lattice_angstrom": [[11.532, 0.01, -0.342], [0.01, 10.877, 0.255], [-0.342, 0.255, 12.05]], "sites_fractional": [["Lu", 0.7975, 0.0842, 0.4346], ["O", 0.7493, 0.9502, 0.8968], ["O", 0.1673, 0.2432, 0.0139], ["Lu", 0.9021, 0.786, 0.3518], ["O", 0.0502, 0.3572, 0.8227], ["O", 0.5603, 0.5292, 0.7293], ["O", 0.4769, 0.8146, 0.1231], ["P", 0.9096, 0.1871, 0.6858], ["O", 0.8516, 0.1945, 0.7958], ["O", 0.8718, 0.9805, 0.0788], ["O", 0.133, 0.5965, 0.4215], ["O", 0.1738, 0.3622, 0.6538], ["O", 0.708, 0.7472, 0.3369], ["O", 0.4508, 0.9509, 0.5464], ["P", 0.8665, 0.9267, 0.9563], ["Lu", 0.2131, 0.5465, 0.5794], ["P", 0.0444, 0.5178, 0.3579], ["O", 0.5877, 0.1049, 0.9454], ["Lu", 0.2434, 0.7987, 0.9849], ["P", 0.5517, 0.2513, 0.3222], ["O", 0.8231, 0.9794, 0.279], ["Lu", 0.8737, 0.4995, 0.5248], ["P", 0.7748, 0.0086, 0.1608], ["O", 0.2639, 0.7423, 0.6058], ["O", 0.7483, 0.5181, 0.8428], ["O", 0.5819, 0.7072, 0.5702], ["O", 0.3366, 0.3789, 0.0636], ["P", 0.3595, 0.3931, 0.4042], ["O", 0.9904, 0.1118, 0.4257], ["O", 0.8544, 0.9025, 0.5044], ["O", 0.326, 0.0339, 0.7352], ["O", 0.1656, 0.0732, 0.3355], ["Lu", 0.1472, 0.9639, 0.7027], ["Lu", 0.5616, 0.9024, 0.9831], ["O", 0.948, 0.3212, 0.6398], ["P", 0.3062, 0.7246, 0.7269], ["O", 0.7077, 0.5239, 0.4103], ["O", 0.2246, 0.7946, 0.8008], ["O", 0.7257, 0.4517, 0.6397], ["P", 0.6513, 0.6198, 0.3214], ["Lu", 0.7173, 0.5469, 0.0225], ["O", 0.3821, 0.953, 0.9319], ["Lu", 0.089, 0.2677, 0.325], ["P", 0.9612, 0.7064, 0.073], ["P", 0.0906, 0.0135, 0.4265], ["P", 0.0608, 0.3925, 0.7028], ["O", 0.9712, 0.9787, 0.9056], ["Lu", 0.426, 0.5326, 0.1471], ["O", 0.3496, 0.4577, 0.2929], ["O", 0.0239, 0.1195, 0.7112], ["P", 0.2683, 0.263, 0.0935], ["P", 0.3761, 0.8138, 0.1996], ["Lu", 0.3229, 0.063, 0.2564], ["O", 0.9264, 0.586, 0.3488], ["P", 0.5556, 0.0178, 0.5954], ["O", 0.3722, 0.1879, 0.8836], ["O", 0.4325, 0.7569, 0.7599], ["O", 0.6675, 0.939, 0.1322], ["O", 0.6044, 0.9501, 0.7084], ["O", 0.5422, 0.461, 0.9996], ["O", 0.3501, 0.6445, 0.9996], ["O", 0.6752, 0.2292, 0.3689], ["O", 0.4809, 0.1332, 0.3263], ["O", 0.8732, 0.7853, 0.9806], ["O", 0.0808, 0.7219, 0.0289], ["O", 0.331, 0.6863, 0.219], ["O", 0.2986, 0.5828, 0.7536], ["O", 0.645, 0.9932, 0.5028], ["O", 0.3743, 0.4821, 0.504], ["O", 0.9224, 0.2607, 0.2279], ["P", 0.3234, 0.0621, 0.8573], ["O", 0.9486, 0.7672, 0.1818], ["O", 0.0524, 0.8887, 0.3893], ["O", 0.5581, 0.1503, 0.6278], ["O", 0.2648, 0.3033, 0.427], ["O", 0.0132, 0.4042, 0.4393], ["O", 0.6412, 0.5814, 0.2007], ["O", 0.6038, 0.7122, 0.9207], ["O", 0.7682, 0.3667, 0.0909], ["O", 0.5376, 0.3192, 0.2095], ["O", 0.0866, 0.4626, 0.2561], ["O", 0.0066, 0.8417, 0.6567], ["O", 0.1608, 0.0113, 0.5354], ["O", 0.5276, 0.6335, 0.3636], ["O", 0.8007, 0.7909, 0.6882], ["O", 0.7526, 0.1498, 0.1434], ["Lu", 0.5465, 0.833, 0.437], ["Lu", 0.6657, 0.1264, 0.7934], ["O", 0.8223, 0.1448, 0.5994], ["O", 0.6374, 0.3231, 0.7992], ["O", 0.9153, 0.2198, 0.0238], ["O", 0.2281, 0.2498, 0.212], ["Lu", 0.5036, 0.2571, 0.0114], ["O", 0.896, 0.6913, 0.533], ["Lu", 0.5624, 0.525, 0.5329], ["Lu", 0.6317, 0.753, 0.7373], ["P", 0.8493, 0.2604, 0.1197], ["Lu", 0.0385, 0.1745, 0.9063], ["O", 0.902, 0.5838, 0.0651], ["O", 0.0275, 0.5235, 0.6577], ["O", 0.2789, 0.9017, 0.1452], ["O", 0.4112, 0.8808, 0.3081], ["Lu", 0.4549, 0.5841, 0.8808], ["O", 0.4934, 0.3382, 0.4152], ["O", 0.3635, 0.1574, 0.0998], ["P", 0.6738, 0.45, 0.758], ["P", 0.8906, 0.8095, 0.6022], ["O", 0.1903, 0.0439, 0.8811]]}, "run_times": ["r²SCAN and HSE06 on the channel's crystal in our DFT code (8 atoms): 8 s on 16 vCPUs (Intel Xeon).", "melt, quench and vibrations of the glass with PET-MAD, 6 runs (108 atoms): 1,271 to 2,222 s each on 4 vCPUs (AMD EPYC, Intel Xeon).", "r²SCAN relaxation of the glass in our DFT code, 6 runs (108 atoms): 441 to 1,152 s each on 16 vCPUs (AMD EPYC, Intel Xeon).", "levels of the glass in our DFT code, once with HSE06 and twice with dielectric-dependent PBE0, 6 runs (108 atoms): 359 to 1,493 s each on 16 vCPUs (AMD EPYC, Intel Xeon).", "melt and quench of the insulator on the channel with PET-MAD, 10 runs (276 atoms): 870 to 1,468 s each on 16 vCPUs (AMD EPYC, Intel Xeon).", "r²SCAN relaxation of the stack in our DFT code, 10 runs (372 atoms): 247 to 633 s each on 16 vCPUs (AMD EPYC, Intel Xeon)."]}